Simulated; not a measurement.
{"formula": "Ba2Mg2As2O", "space_group": "C2/m", "property": "Seebeck coefficient against doping and temperature", "of": {"carriers": "electrons"}, "method": {"name": "Boltzmann equation at a constant relaxation time, on r²SCAN's bands with spin–orbit coupling", "program": "The DFT code and BoltzTraP2 26.3.1", "known_error": "In our only tests with gaps over 1 eV in r²SCAN, on three oxides and TiCoSb, whose gaps reach 2.2 eV, it fell short of all 14 measured coefficients, typically by a third."}, "notes": ["BoltzTraP2 interpolated the bands from 410 k-points that symmetry leaves distinct, and misses further points near the edges by about 1 meV.", "Each mass is that of one parabolic band with as many electrons and the same conductivity or Seebeck coefficient.", "The values without an axis are for grains of all orientations side by side. In so low a symmetry the axes are the conductivity's principal ones, which are found anew at each doping and temperature.", "While one sign of carrier conducts, the coefficient depends on how the relaxation time changes with energy, and not on its length. The second set of values has scattering in proportion to the density of states, which in doped crystals missed measurements by more, nearly always falling short, and sometimes had the wrong sign.", "Doping only moves the Fermi level in the static crystal's bands, which is crude at 10²¹ per cm³. Phonon drag and polarons are left out, and whether the crystal can be so doped or so heated isn't calculated.", "The remaining notes are on the crystal's structure and ground state.", "The gap in r²SCAN is typically 20 to 30% too narrow, by our tests."], "caution": "Some of these results are doubtful; see the notes after them.", "structure": {"cell": {"a": 12.26, "b": 4.296, "c": 7.592, "beta": 122.08}, "sites": [["Ba", "4i", 0.4502, 0, 0.698], ["Mg", "4i", 0.181, 0, 0.0736], ["As", "4i", 0.189, 0, 0.723], ["O", "2a", 0, 0, 0]], "relaxed_in": "r²SCAN", "starting_structure": "a calculated one from the Open Quantum Materials Database"}, "values": {"net_doping_per_cm3": [1e+18, 1e+19, 1e+20, 1e+21], "seebeck_coefficient_microvolt_per_K": {"300 K": [-386, -197, -61, null], "600 K": [-477, -282, -115, null], "900 K": [-537, -341, -165, -81]}, "seebeck_coefficient_with_scattering_by_density_of_states_microvolt_per_K": {"300 K": [-335, -153, -34, null], "600 K": [-424, -230, -68, null], "900 K": [-474, -278, -98, 25]}, "seebeck_coefficient_by_axis_microvolt_per_K": {"best conducting": {"300 K": [-385, -197, -61, null], "600 K": [-478, -283, -116, null], "900 K": [-538, -342, -166, -73]}, "second": {"300 K": [-387, -198, -63, null], "600 K": [-480, -285, -119, null], "900 K": [-543, -347, -172, -88]}, "third": {"300 K": [-385, -196, -58, null], "600 K": [-473, -278, -106, null], "900 K": [-527, -331, -150, -102]}}, "conductivity_over_relaxation_time_1e18_per_ohm_m_s": {"300 K": [0.071, 0.71, 6.5, null], "600 K": [0.068, 0.67, 6.2, null], "900 K": [0.063, 0.62, 5.8, 35]}, "conductivity_over_relaxation_time_by_axis_1e18_per_ohm_m_s": {"best conducting": {"300 K": [0.12, 1.2, 11, null], "600 K": [0.12, 1.2, 11, null], "900 K": [0.11, 1.1, 10, 62]}, "second": {"300 K": [0.048, 0.48, 4.5, null], "600 K": [0.046, 0.46, 4.4, null], "900 K": [0.044, 0.44, 4.1, 29]}, "third": {"300 K": [0.042, 0.42, 3.7, null], "600 K": [0.039, 0.39, 3.5, null], "900 K": [0.035, 0.35, 3.1, 14]}}, "undoped_seebeck_coefficient_microvolt_per_K": {"900 K": -519}, "undoped_seebeck_coefficient_with_scattering_by_density_of_states_microvolt_per_K": {"900 K": -854}, "undoped_seebeck_coefficient_by_axis_microvolt_per_K": {"best conducting": {"900 K": -470}, "second": {"900 K": -592}, "third": {"900 K": -589}}, "undoped_conductivity_over_relaxation_time_1e18_per_ohm_m_s": {"900 K": 0.00063}, "undoped_conductivity_over_relaxation_time_by_axis_1e18_per_ohm_m_s": {"best conducting": {"900 K": 0.0011}, "second": {"900 K": 0.00043}, "third": {"900 K": 0.00034}}, "undoped_carriers_of_each_sign_per_cm3": {"900 K": 8000000000000000.0}, "fermi_level_above_the_conduction_band_bottom_eV": {"300 K": [-0.05, 0.02, 0.17, null], "600 K": [-0.16, -0.03, 0.15, null], "900 K": [-0.29, -0.1, 0.12, 0.48]}, "conductivity_mass_in_electron_masses": {"300 K": [0.39, 0.4, 0.44, null], "600 K": [0.42, 0.42, 0.45, null], "900 K": [0.45, 0.45, 0.49, 0.81]}, "seebeck_mass_in_electron_masses": {"300 K": [0.43, 0.43, 0.44, null], "600 K": [0.44, 0.44, 0.46, null], "900 K": [0.47, 0.47, 0.5, 0.94]}, "highest_power_factor_over_relaxation_time_1e10_W_per_m_K2_s": {"300 K": 3.1, "600 K": 11, "900 K": 23}, "doping_at_that_power_factor_per_cm3": {"300 K": 8e+20, "600 K": 9e+20, "900 K": 1e+21}, "seebeck_coefficient_at_that_power_factor_microvolt_per_K": {"300 K": -31, "600 K": -56, "900 K": -81}, "with_a_coefficient_of_at_least_100_microvolt_per_K": {"highest_power_factor_over_relaxation_time_1e10_W_per_m_K2_s": {"300 K": 3.0, "600 K": 8.3, "900 K": 19}, "doping_at_that_power_factor_per_cm3": {"300 K": 2e+19, "600 K": 8e+19, "900 K": 4e+20}, "seebeck_coefficient_at_that_power_factor_microvolt_per_K": {"300 K": -136, "600 K": -131, "900 K": -101}}, "gap_of_these_bands_eV": 1.53}, "ground_state": {"method": "r²SCAN", "program": "dft", "energy_above_hull_meV_per_atom": 56, "magnetic_order": "none"}, "notes_on_the_results": {"notes": ["The bands have a gap of 1.53 eV, against a gap of 1.57 eV without spin–orbit coupling.", "Within 0.3 eV of their bottom, the conduction bands have minima at the zone-boundary point k = (1, 0, 0) (one valley). Here k is in the reciprocal axes of the conventional cell. Valleys with a barrier of under 15 meV between them count as one.", "The undoped values hang on the gap, and the coefficient above all on the assumption that electrons and holes have the same relaxation time. At 900 K they hold only for a perfect crystal, since a real one's defects can outnumber so few carriers. At 900 K the coefficient can be tens of μV/K off, since the sums count no state over 18 kT from the Fermi level. At 300 and 600 K the gap is too wide for the sums to give them.", "A null Seebeck coefficient at one doping is where the Fermi level would lie over 0.5 eV beyond the gap, which wasn't calculated.", "The highest power factor is sought among the dopings of 10¹⁷ to 10²¹ per cm³ that give the coefficient the carriers' own sign, and leave the Fermi level within 0.5 eV of the gap. At 300, 600 and 900 K it is still rising at one of those limits. At 300, 600 and 900 K its coefficient is under 100 μV/K in size, so the carriers' own conduction of heat would leave a poor thermoelectric."]}, "run_times": {"this_property": ["r²SCAN+SOC single point with band energies, 3 runs (7 atoms, 60 k-points): from 13 s (bands at 64 k-points) to 61 s (bands at 189 k-points) on 16 vCPUs (Intel Xeon), summing to 99 s.", "BoltzTraP2, band interpolation and Boltzmann transport (7 atoms, 7 bands, 410 irreducible k-points): 7 s on 4 vCPUs (Intel Xeon).", "BoltzTraP2, band interpolation and search for valleys (7 atoms, 7 bands, 410 irreducible k-points): 4 s on 4 vCPUs (Intel Xeon).", "Together these used 27 vCPU-minutes."]}}